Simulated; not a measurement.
{"formula": "Sr2FeReO6", "space_group": "I4/m", "property": "surface energy and work function", "of": {"face": "(0 0 1)", "terminations": ["FeReO4, with Sr2O2 at 1.98 Å beneath it as cut", "Sr2O2, with FeReO4 at 1.98 Å beneath it as cut"]}, "method": {"name": "r²SCAN on a slab", "program": "dft", "known_error": "In our r²SCAN tests on four faces of Fe and Ni, work functions were 0.25 to 1.0 eV too low, and Fe's mean surface energy matched measurement; other magnets' are untested."}, "notes": ["The slab was started in the crystal's magnetic order, and no other was tried at the face.", "The surface stress is rough: in our test on one face of a metal, it went from 0.8 to 1.9 N/m with the mesh and the thickness.", "The moments are sizes, for each element's outermost atoms, however deep those lie. Each is within a sphere whose radius is about 0.4 of its atom's shortest bond, so a change in that bond at the face changes the value by that alone.", "The cut breaks 25.9 Sr–O (2.63 to 2.96 Å), 3.2 Fe–O (2.02 Å) and 3.2 Re–O (1.94 Å) bonds per nm², for the two new faces together.", "The slab's two sides differ, so its energy and stress are their means, and any pair of numbers is in the order of the terminations.", "The slab's atoms weren't shaken in DFT, so any distortion that orders the orbitals at the face may have been missed. In our tests with a U on six faces whose ions have a choice of orbitals, shaking lowered two surface energies, by 12 and 23%.", "The slab is bare and stoichiometric. A learned potential (PET-OMat) chose its cut and starting positions, from which r²SCAN relaxed it, with its middle held. A reconstruction may have been missed, and no other thickness was tried.", "The values leave out spin–orbit coupling.", "The remaining notes are on the crystal's structure and ground state.", "Without a U, r²SCAN can turn an insulating oxide or halide with moments into a metal.", "The magnetic orders were compared without spin–orbit coupling, which is strong on Re, and can change which is lowest.", "r²SCAN can give a metal moments that are too large, or that the real one lacks, and can choose the wrong order."], "caution": "Some of these results are doubtful; see the notes after them.", "values": {"mean_surface_energy_J_per_m2": 1.26, "work_function_eV": [4.03, 2.09], "mean_tensile_surface_stress_averaged_over_directions_N_per_m": 2.5, "outer_atoms_move_out_from_slab_middle_A": [{"Re": -0.09, "O": -0.01, "Fe": -0.06}, {"O": 0.06, "Sr": -0.15}], "moment_within_spheres_of_topmost_atoms_μB": [{"Re": 0.57, "Fe": 3.59}, {"Re": 0.79, "Fe": 3.72}], "their_moment_within_spheres_in_the_crystal_μB": [{"Re": 0.68, "Fe": 3.73}, {"Re": 0.68, "Fe": 3.73}]}, "structure": {"cell": {"a": 5.554, "c": 7.915}, "sites": [["Sr", "4d", 0, 0.5, 0.25], ["Fe", "2a", 0, 0, 0], ["Re", "2b", 0, 0, 0.5], ["O", "4e", 0, 0, 0.2554], ["O", "8h", 0.2255, 0.285, 0]], "relaxed_in": "r²SCAN", "starting_structure": "a calculated one from the Materials Project", "slab": {"atoms": 30, "thickness_A": 11.9, "surface_cell": {"a": 5.55, "b": 5.55, "gamma": 90.0}}}, "ground_state": {"method": "r²SCAN", "program": "dft", "energy_above_hull_meV_per_atom": 0, "magnetic_order": "ferrimagnetic"}, "notes_on_the_results": {"notes": ["In r²SCAN+U (U = 2.5 eV on Fe) the crystal is a metal. Here it's relaxed and cut without the U, which our slabs keep only for closed shells, or for magnets with a clear gap. The slab's d or f electrons may still have settled in other orbitals than the crystal's, which isn't checked directly.", "Another cut of this face gives 1.27 J/m²."]}, "run_times": {"this_property": ["The learned potential PET-OMat, first guess at the structure, which DFT may not use (10 atoms): 12 s on 4 vCPUs (AMD EPYC).", "The learned potential PET-OMat, screening and relaxations of candidate slabs, 3 runs (at most 96 atoms): from 67 s (1 face) to 4.8 min (12 faces) on 16 vCPUs, summing to 7.5 min.", "r²SCAN relaxation in a fixed cell, 5 runs (spin-polarised, cell with vacuum): from 95 s (30 atoms, 49 k-points, 8 steps) to 3.4 min (60 atoms, 28 k-points, 7 steps) on 16 vCPUs (AMD EPYC), summing to 12 min.", "r²SCAN single point, 10 runs (spin-polarised): from 54 s (30 atoms, 100 k-points, cell with vacuum) to 3.5 min (60 atoms, 49 k-points, cell with vacuum) on 16 vCPUs (AMD EPYC), summing to 19 min.", "Together these used 10 vCPU-hours.", "These runs were for 5 cuts of its faces together."]}}